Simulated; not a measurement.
{"formula": "KTaN2", "space_group": "I-42d", "property": "spin–orbit splittings at the band edges", "method": {"name": "r²SCAN with spin–orbit coupling", "program": "dft", "known_error": "In our tests on 11 semiconductors with no atom heavier than tellurium, r²SCAN's split-off energies were typically 5% under the measured ones (in Carrier and Wei, arXiv:cond-mat/0403409), while its gaps are usually too narrow, and its spin splittings have had only one test against measurement (Sakano et al., arXiv:1205.3005)."}, "notes": ["The bands, and so the gap, were made self-consistent with spin–orbit coupling, with no atom moved.", "The remaining notes are on the crystal's structure and ground state.", "The gap in r²SCAN is typically 20 to 30% too narrow, by our tests."], "values": {"r²SCAN_gap_without_the_coupling_eV": 3.07, "r²SCAN_gap_with_the_coupling_eV": 3.05, "valence_top_at": "Γ", "conduction_bottom_at": "Γ", "valence_spin_splitting_meV": 0, "valence_spin_splitting_coefficient_α_eV_Å": "under 0.05", "conduction_spin_splitting_meV": 0, "conduction_spin_splitting_coefficient_α_eV_Å": 0.07}, "measured": ["Measured on KTaN2 (Pbca): band gap 2.5 eV (powder, diffuse reflectance)."], "structure": {"cell": {"a": 5.835, "c": 8.633}, "sites": [["K", "4a", 0, 0, 0], ["Ta", "4b", 0, 0, 0.5], ["N", "8d", 0.386, 0.25, 0.125]], "relaxed_in": "r²SCAN", "starting_structure": "a calculated one from the Alexandria database"}, "ground_state": {"method": "r²SCAN", "program": "dft", "energy_above_hull_meV_per_atom": 7, "magnetic_order": "none"}, "notes_on_the_results": {"notes": ["Without the coupling, neither edge is a threefold level that lies clear of the other bands, so no split-off energy is given.", "Spins at the valence edge: the band's two branches lie within 1 meV of each other. Near Γ they have no splitting that is linear in k, or one with a coefficient under 0.05 eV Å. The fit gives about 0.048, which is too small to be resolved here.", "Spins at the conduction edge: the band's two branches lie within 1 meV of each other. Near Γ they part by 2αk, with a linear coefficient α of 0.07 eV Å across [0 0 1] and next to nothing along it. The spins turn the opposite way to k as k goes round the point, in Dresselhaus's pattern. Their component along any one axis makes up at most 50% of their squared length, with each direction of k weighted by its splitting squared. Rashba's pattern makes up 0% of the spins' squared length, with the same weights.", "The remaining notes are on the crystal's structure and ground state.", "The crystal lies 7 meV per atom above another structure of this formula, one from the Materials Project in space group Pbca."]}, "run_times": {"this_property": ["r²SCAN+SOC single point with band energies (8 atoms, 75 k-points, with a search for the band edges over many further k-points): 20 s on 16 vCPUs (Intel Xeon)."]}}